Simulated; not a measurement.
{"formula": "Ba2SiO4", "space_group": "Pnma", "property": "dielectric response", "method": {"name": "r²SCAN perturbation theory, at 0 K", "program": "dft", "known_error": "In our tests against measurements, in r²SCAN, electronic permittivities of main-group and closed-shell compounds were typically 4% too high (65 crystals), and static ones under 20 were 4% off (85, mostly measured at room temperature)."}, "notes": ["The indices and the reflectance, at normal incidence, hold well below the gap and above the vibrations, and the polarisability is by Clausius and Mossotti's relation. A single permittivity is a mean over directions, and the single index and the reflectance follow from the mean electronic permittivity. The principal indices are listed lowest first, and the birefringence is their spread.", "Tensors have x along a and y in the plane of a and b, and a Born tensor is that of the atom at its site's listed position, with a row for each direction of the field. An element's sites are numbered in the structure's order.", "The listed frequencies are harmonic, at Γ and transverse, with each degenerate set given once, and a negative one is imaginary. Stability away from Γ wasn't calculated.", "The remaining notes are on the crystal's structure and ground state.", "A crystal with this formula and space group has been made, but this one began from another, predicted structure, and needn't have the same arrangement of atoms.", "The gap in r²SCAN is typically 20 to 30% too narrow, by our tests."], "caution": "Some of these results are doubtful; see the notes after them.", "structure": {"cell": {"a": 12.387, "b": 7.808, "c": 5.415}, "sites": [["Ba", "4a", 0, 0, 0], ["Ba", "4c", 0.2145, 0.25, 0.4833], ["Si", "4c", 0.3985, 0.25, 0.9365], ["O", "4c", 0.022, 0.25, 0.6811], ["O", "4c", 0.4059, 0.25, 0.2378], ["O", "8d", 0.1639, 0.5799, 0.3259]], "relaxed_in": "r²SCAN", "starting_structure": "a guess, made by putting other elements into a known structure and scaling its cell"}, "values": {"static_permittivity": 11.1, "electronic_permittivity": 2.94, "ionic_permittivity": 8.18, "refractive_index": 1.71, "principal_refractive_indices": [1.713, 1.714, 1.716], "birefringence": 0.003, "reflectance_below_the_gap": 0.069, "electronic_polarisability_Å3_per_formula_unit": 12.3, "static_permittivity_tensor": [[12.8, 0, 0], [0, 11.4, 0], [0, 0, 9.17]], "electronic_permittivity_tensor": [[2.94, 0, 0], [0, 2.94, 0], [0, 0, 2.94]], "born_charges_e": [{"site": "Ba1", "mean": 2.67, "tensor": [[2.27, -0.5, 0.16], [-0.57, 2.87, -0.4], [0.07, -0.26, 2.87]]}, {"site": "Ba2", "mean": 2.61, "tensor": [[2.98, 0, -0.03], [0, 2.63, 0], [-0.06, 0, 2.22]]}, {"site": "Si", "mean": 2.85, "tensor": [[2.68, 0, 0.11], [0, 2.68, 0], [0.02, 0, 3.21]]}, {"site": "O1", "mean": -2.12, "tensor": [[-2.56, 0, -0.06], [0, -1.85, 0], [-0.06, 0, -1.95]]}, {"site": "O2", "mean": -2.05, "tensor": [[-1.71, 0, -0.08], [0, -1.66, 0], [-0.12, 0, -2.77]]}, {"site": "O3", "mean": -1.98, "tensor": [[-1.83, 0.31, 0.14], [0.21, -2.33, -0.07], [0.09, -0.06, -1.79]]}], "infrared_active_frequencies_cm-1": [57, 64, 64, 73, 79, 85, 88, 91, 99, 140, 148, 158, 175, 177, 187, 198, 202, 208, 231, 236, 354, 374, 390, 471, 490, 494, 500, 500, 795, 795, 822, 836, 872, 885, 896], "permittivity_that_each_adds": [0.04, 0.01, 0.24, 0.02, 0.04, 1.21, 0.72, 0.2, 0.02, 0.05, 0.42, 1.36, 0.78, 1.34, 0.02, 0.01, 0.42, 0.56, 0.01, 0.01, 0.0, 0.0, 0.0, 0.11, 0.0, 0.06, 0.02, 0.09, 0.0, 0.01, 0.13, 0.14, 0.09, 0.01, 0.06], "other_optical_frequencies_cm-1": [-13, 54, 61, 75, 82, 86, 96, 100, 102, 117, 158, 165, 171, 175, 183, 186, 195, 207, 209, 213, 224, 225, 229, 233, 243, 354, 362, 365, 369, 377, 469, 497, 514, 517, 518, 519, 523, 795, 800, 827, 834, 843, 850, 861, 893, 898], "highest_polar_longitudinal_frequency_cm-1": 957}, "measured": ["Measured: highest zone-centre phonon 910 cm⁻¹ (powder, Raman).", "Measured: refractive index 1.83 (at 589 nm, greatest principal value, immersion).", "Measured: refractive index 1.81 (at 589 nm, least principal value).", "Measured: refractive index 1.83 (at 589 nm, greatest principal value)."], "ground_state": {"method": "r²SCAN", "program": "dft", "energy_above_hull_meV_per_atom": 104, "magnetic_order": "none"}, "notes_on_the_results": {"notes": ["Of the 8.18 that the ions add to the mean permittivity, 1.36 comes from the vibration at 158 cm⁻¹ (kinetic energy 64% O, 25% Ba and 11% Si), 1.34 from that at 177 cm⁻¹ (52% Ba, 36% O and 11% Si) and 1.21 from that at 85 cm⁻¹ (76% Ba and 17% O).", "The lowest optical vibration's kinetic energy is 92% Ba, and the highest one's 53% O and 47% Si.", "The lowest frequency is too near zero to tell whether the crystal would distort, since for such a vibration a real one under 20 cm⁻¹ can't be told from an imaginary one.", "By site, the lowest vibration's kinetic energy is 78% Ba1 and 14% Ba2.", "The structure's symmetry forbids piezoelectricity.", "The remaining notes are on the crystal's structure and ground state.", "The crystal lies 104 meV per atom above another structure of this formula, one from the Materials Project in space group Pnma too but with its atoms arranged differently."]}, "run_times": {"this_property": ["r²SCAN DFPT Γ-point phonons, permittivity and Born charges with their ground state (28 atoms, 24 k-points, further k-points of its own for the field's response): 97 s on 16 vCPUs (Intel Xeon)."]}}